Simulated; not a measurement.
{"formula": "Ce4CO3", "space_group": "R-3m", "property": "orbital make-up of the electronic states", "method": {"name": "r²SCAN, with Löwdin's projections of the states", "program": "our DFT code", "known_error": "In our tests on 61 crystals, our DFT code and VASP agreed within 0.05 eV on a centre and 1 point on a share nine times in ten, but another choice of orbitals often changes a share by 10 to 60% of itself, and typically moves a centre by 0.1 eV, or by 0.3 for an early metal's d and 0.7 for a metal's p."}, "notes": ["Our DFT code projects the states on free atoms' orbitals, made orthogonal by Löwdin's method, and our own script averages over energy, so counts and shares are approximate.", "A shell's centre is the mean energy of the middle 80% of its filled states, over all its element's atoms, and its marks are the means around their 10% and 90% points. Its count includes its share of the bonds, so a formally empty shell has one too.", "What a shell has below the lowest energy that is counted, as in the 2s bands of N, O and F, is left out, so its count can be short.", "Energies are from the Fermi level, and states are counted down to −12 eV. A shell may have gaps between its marks, so its centre is a mean and needn't be a level. Weight in a distant band can pull a mark far out, and the centre too.", "Densities of states are of both spins, and are converged to about 5%, except beside narrow peaks and in dips. Those at the Fermi level are averaged over about 0.1 eV, so beside a steep edge they take in its tail.", "The rest of the states lies in shells that aren't named, such as most elements' outer s, or in no orbital, as between the atoms. Most metals' empty p shells aren't projected on, so their neighbours' counts and shares take in part of that weight.", "The d shell of Ce is wide enough to take in part of the neighbours' states, so its weight in the filled states and at the Fermi level can be too high.", "These states are calculated without spin–orbit coupling, which would split Ce 4f.", "The remaining notes are on the crystal's structure and ground state.", "r²SCAN leaves the 4f electron of trivalent Ce at the Fermi level, which can make an insulator a metal. A partly filled 4f shell has several states in r²SCAN, and a calculation can end in one that is up to 0.1 eV per atom above the lowest.", "Without a U, r²SCAN can turn an insulating oxide or halide with moments into a metal.", "r²SCAN can give a metal moments that are too large, or that the real one lacks, and can choose the wrong order."], "structure": {"cell": {"a": 3.602, "c": 34.914}, "sites": [["Ce", "6c", 0, 0, 0.1255], ["Ce", "6c", 0, 0, 0.375], ["C", "3a", 0, 0, 0], ["O", "3b", 0, 0, 0.5], ["O", "6c", 0, 0, 0.2467]], "relaxed_in": "r²SCAN", "starting_structure": "a calculated one from the Alexandria database"}, "values": {"filled_shells": {"Ce 5d": {"electrons_per_atom": 1.8, "centre_eV": -3.02, "lower_mark_eV": -6.9, "upper_mark_eV": -0.4}, "Ce 4f": {"electrons_per_atom": 1.1, "centre_eV": -0.71, "lower_mark_eV": -3.6, "upper_mark_eV": -0.1}, "C 2p": {"electrons_per_atom": 3.0, "centre_eV": -1.64, "lower_mark_eV": -2.2, "upper_mark_eV": -1.2}, "O 2p": {"electrons_per_atom": 4.7, "centre_eV": -5.39, "lower_mark_eV": -6.2, "upper_mark_eV": -4.7}}, "states_at_the_fermi_level_per_eV_per_atom": 0.65, "mean_states_per_eV_per_atom_in_ranges_from_the_fermi_level": {"−1.5 to 0 eV": 0.63, "−0.3 to 0 eV": 0.81, "0 to 0.3 eV": 0.9, "0 to 1.5 eV": 3.59}, "shares_at_the_fermi_level_percent": {"Ce 4f": 68, "Ce 5d": 28, "O 2p": 1, "C 2p": 1, "the rest": 1}, "states_at_the_fermi_level_per_eV_per_atom_of_its_element": {"Ce 5d": 0.37, "Ce 4f": 0.89, "C 2p": 0.05, "O 2p": 0.023}}, "ground_state": {"method": "r²SCAN", "program": "our DFT code", "energy_above_hull_meV_per_atom": 37, "magnetic_order": "antiferromagnetic"}, "notes_on_the_results": {"notes": ["Within 1.5 eV of the Fermi level the density of states, per eV and atom and averaged over about 0.1 eV, is highest (6.63) at +0.95 eV. Within 1.5 eV of the Fermi level it is lowest (0.37) at −0.95 eV."]}, "run_times": {"this_property": ["Our DFT code, r²SCAN single point with density of states (16 atoms, 600 k-points, 3,564-point k-mesh for the density of states, spin-polarised): 14 min on 16 vCPUs (Intel Xeon)."]}}